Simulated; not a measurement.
{"formula": "Rb3Br2Cl", "space_group": "Immm", "property": "relaxed structure and formation energy", "method": {"name": "r²SCAN+rVV10", "program": "dft"}, "notes": ["A learned potential took the relaxation's first steps, and DFT finished it. No distortion of lower symmetry was looked for, except any that an order of spins or orbitals brings, so the crystal may be unstable against one.", "The hull is built from a list of measured and predicted phases of these elements, in the same method. Most of those were relaxed by a learned potential and then loosely by DFT, which in a few left the potential's cell as it was.", "A label such as Rb1 counts that element's sites, in the structure's order.", "The formation energy is relative to bcc Rb, solid Br₂ and Cl₂ molecules.", "The gap of a halide in r²SCAN+rVV10 is typically 25 to 35% too narrow, by our tests."], "values": {"formation_energy_eV_per_atom": -2.076, "energy_above_hull_meV_per_atom": 8, "cohesive_energy_eV_per_atom": 3.2, "band_gap_eV": 4.97, "gap_is_direct": true, "least_direct_gap_eV": 4.97, "density_g_per_cm3": 3.25, "volume_Å3_per_atom": 38.42, "magnetic_order": "none", "dimensions_of_bonding": 3, "is_polar": false, "nearest_neighbours_Å": {"Rb–Cl": 3.29, "Rb–Br": 3.38}, "neighbours": {"Rb1": "2 Cl at 3.38 Å and 4 Br at 3.39 Å [RbCl₂Br₄ octahedron]", "Rb2": "2 Cl at 3.29 Å and 4 Br (2 at 3.38 and 2 at 3.43 Å) [RbCl₂Br₄ octahedron]", "Br": "6 Rb (2 at 3.38, 2 at 3.39 and 2 at 3.43 Å)", "Cl": "6 Rb (4 at 3.29 and 2 at 3.38 Å)"}, "lowest_mixture_of_other_formulas": [{"formula": "RbBr", "space_group": "Pm-3m", "share_of_atoms": 0.667, "formation_energy_eV_per_atom": -1.985, "structure_is_from": "the Materials Project"}, {"formula": "RbCl", "space_group": "Pm-3m", "share_of_atoms": 0.333, "formation_energy_eV_per_atom": -2.282, "structure_is_from": "the Materials Project"}], "energy_above_that_mixture_meV_per_atom": 8}, "structure": {"cell": {"a": 4.766, "b": 6.757, "c": 14.318}, "sites": [["Rb", "2a", 0, 0, 0], ["Rb", "4i", 0, 0, 0.3411], ["Br", "4j", 0.5, 0, 0.1689], ["Cl", "2d", 0.5, 0, 0.5]], "relaxed_in": "r²SCAN+rVV10", "before_relaxation": {"source": "a calculated one from the Alexandria database", "space_group": "Immm", "cell": {"a": 4.861, "b": 6.916, "c": 14.705}, "sites": [["Rb", "2a", 0, 0, 0], ["Rb", "4i", 0, 0, 0.3412], ["Br", "4j", 0.5, 0, 0.1682], ["Cl", "2d", 0.5, 0, 0.5]]}}, "notes_on_the_results": {"notes": ["The RbBr in the mixture lies 3 meV per atom below its usual form, which is in space group Fm-3m (COD 9009737).", "The RbCl in the mixture lies 5 meV per atom below its usual form, which is in space group Fm-3m (COD 9009736).", "Another structure of this formula, one from the Materials Project in space group I4/mmm, lies 3 meV per atom above the crystal, which counts as a tie, and its volume is about 2% larger.", "No moments survive from a start with parallel spins.", "The band gap is direct, at Γ."], "on_the_method": {"known_error": "On compounds with a large volume per atom in our tests, it missed measured formation enthalpies by 0.06 eV per atom and volumes by 1.7% on average. Its competing phases and elements may have used any of our builds. Put on one zero, their energies agreed within 0.13 meV per atom in nine of ten, but about one magnetic run in fifty ended in another state."}}, "run_times": {"relaxation_and_ground_state": ["The learned potential PET-MAD, first guess at the structure, which DFT may not use (6 atoms): 17 s on 4 vCPUs (Intel Xeon).", "r²SCAN+rVV10 single point (6 atoms, 48 k-points, spin-polarised): 11 s on 4 vCPUs (Intel Xeon).", "r²SCAN+rVV10 relaxation (6 atoms, 48 k-points, 5 steps): 12 s on 4 vCPUs (Intel Xeon).", "r²SCAN+rVV10 relaxation (6 atoms, 160 k-points, 2 steps): 6 s on 16 vCPUs (Intel Xeon).", "r²SCAN+rVV10 single point with band energies, 2 runs (6 atoms, 48 k-points): 6 s (bands at 4 k-points) and 12 s (bands at 62 k-points) on 4 vCPUs (Intel Xeon).", "Together these used 5.5 vCPU-minutes."]}}